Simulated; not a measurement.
{"formula": "Ba2AgBiO6", "space_group": "Fm-3m", "property": "relaxed structure and formation energy", "method": {"name": "r²SCAN", "program": "dft", "known_error": "On oxides and halides in our tests, it missed measured formation enthalpies by 0.07 eV per atom and volumes by 1% on average. Its competing phases and elements may have used any of our builds. Put on one zero, their energies agreed within 0.13 meV per atom in nine of ten, but about one magnetic run in fifty ended in another state."}, "notes": ["A learned potential took the relaxation's first steps, and DFT finished it. No distortion of lower symmetry was looked for, except any that an order of spins or orbitals brings, so the crystal may be unstable against one.", "The values with spin–orbit coupling rest on a further run, with no atom moved. All the others leave it out. In our tests on four compounds of Pb, formation energies lay 0.12 eV per atom below measured enthalpies on average without the coupling, and 0.03 below with it.", "The hull is built from a list of measured and predicted phases of these elements, in the same method. Most of those were relaxed by a learned potential and then loosely by DFT, which in a few left the potential's cell as it was.", "In our tests the cohesive energies of 22 transition metals missed by 0.4 eV per atom on average, and a compound carries its elements' errors in proportion.", "Without spin–orbit coupling, which lowers free atoms of Tl, Pb, Bi and Po, the cohesive energy is too high.", "The states at the Fermi level are averaged over about 0.1 eV.", "The formation energy is relative to fcc Ag, bcc Ba, rhombohedral Bi and O₂ molecules.", "Our list of phases has no other structure of this formula, so none was compared."], "caution": "Some of these results are doubtful; see the notes after them.", "structure": {"cell": {"a": 8.435}, "sites": [["Ag", "4a", 0, 0, 0], ["Ba", "8c", 0.25, 0.25, 0.25], ["Bi", "4b", 0.5, 0.5, 0.5], ["O", "24e", 0.2506, 0, 0]], "relaxed_in": "r²SCAN", "before_relaxation": {"source": "a calculated one from the Open Quantum Materials Database", "space_group": "Fm-3m", "cell": {"a": 8.468}, "sites": [["Ag", "4a", 0, 0, 0], ["Ba", "8c", 0.25, 0.25, 0.25], ["Bi", "4b", 0.5, 0.5, 0.5], ["O", "24e", 0.2501, 0, 0]]}}, "values": {"formation_energy_eV_per_atom": -1.65, "energy_above_hull_meV_per_atom": 45, "cohesive_energy_eV_per_atom": 4.28, "band_gap_eV": 0.0, "states_at_fermi_level_per_eV_per_atom": 0.25, "unenhanced_sommerfeld_coefficient_mJ_per_K2_per_mol_of_atoms": 0.59, "density_g_per_cm3": 7.61, "volume_Å3_per_atom": 15.0, "magnetic_order": "none", "list_of_orders": [{"order": "parallel spins (0.2 μB on Ag)", "energy_meV_per_magnetic_atom": -11.5}, {"order": "no moments", "energy_meV_per_magnetic_atom": 0}], "formation_energy_with_spin_orbit_eV_per_atom": -1.608, "band_gap_with_spin_orbit_eV": 0.0, "states_at_fermi_level_with_spin_orbit_per_eV_per_atom": 0.26, "dimensions_of_bonding": 3, "is_polar": false, "nearest_neighbours_Å": {"Bi–O": 2.1, "Ag–O": 2.11, "Ba–O": 2.98}, "neighbours": {"Ag": "6 O at 2.11 Å [AgO₆ octahedron]", "Ba": "12 O at 2.98 Å [BaO₁₂ cuboctahedron]", "Bi": "6 O at 2.10 Å [BiO₆ octahedron]", "O": "1 Bi at 2.10 Å, 1 Ag at 2.11 Å (Bi–O–Ag 180°) and 4 Ba at 2.98 Å"}, "shortest_distances_of_other_pairs_Å": {"Ag–Ba": 3.65, "Ba–Bi": 3.65}, "lowest_mixture_of_other_formulas": [{"formula": "Ba4AgBi3O12", "space_group": "Im-3m", "share_of_atoms": 0.667, "formation_energy_eV_per_atom": -1.854, "structure_is_from": "Alexandria"}, {"formula": "BaAg2O4", "space_group": "I4_1/a", "share_of_atoms": 0.233, "formation_energy_eV_per_atom": -1.074, "structure_is_by_analogy": true}, {"formula": "BaO2", "space_group": "I4/mmm", "share_of_atoms": 0.1, "formation_energy_eV_per_atom": -2.087, "structure_is_from": "the Materials Project"}], "energy_above_that_mixture_meV_per_atom": 45}, "notes_on_the_results": {"notes": ["Through its 6 O, Ag shares faces with 8 Ba, and corners with 6 Bi. Through its 12 O, Ba shares faces with 4 Ag, 6 Ba and 4 Bi, and corners with 12 Ba. Through its 6 O, Bi shares faces with 8 Ba, and corners with 6 Ag.", "This is the lowest state found from five collinear starts. The list's distances and energies, per Ag, are from rougher runs with fewer k-points, on the structure relaxed from parallel spins. The differences below zero are too small for those runs to tell, and the lowest had no final run.", "Its electrons could fill whole bands, but these overlap the next by at least 0.78 eV.", "By the formula's charges, there are holes on its Ag or its anions, which r²SCAN may spread too far. So the real crystal may have moments or a gap, as most other salts with such holes do in our calculations."]}, "run_times": {"relaxation_and_ground_state": ["The learned potential PET-MAD, first guess at the structure, which DFT may not use (10 atoms): 9 s on 4 vCPUs (AMD EPYC).", "r²SCAN single point, 11 runs: from 4 s (10 atoms, 5×5×5 k-mesh, light settings) to 17 s (20 atoms, 64 k-points, spin-polarised, light settings) on 4 vCPUs (Intel Xeon), summing to 1.9 min.", "r²SCAN relaxation, 2 runs (10 atoms, 7×7×7 k-mesh, spin-polarised, 4 steps): 12 to 20 s each on 16 vCPUs (Intel Xeon).", "r²SCAN single point, 2 runs (10 atoms, 9×9×9 k-mesh, spin-polarised): 18 to 35 s each on 16 vCPUs.", "r²SCAN single point with band energies (10 atoms, 7×7×7 k-mesh, bands at 68 k-points): 16 s on 4 vCPUs (Intel Xeon).", "r²SCAN single point with density of states (10 atoms, 5×5×5 k-mesh, 10×10×10 k-mesh for the density of states): 12 s on 4 vCPUs (Intel Xeon).", "r²SCAN+SOC single point with density of states (10 atoms, 5×5×5 k-mesh, 10×10×10 k-mesh for the density of states): 8 s on 16 vCPUs (AMD EPYC).", "Together these used 35 vCPU-minutes."]}}